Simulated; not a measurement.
{"formula": "Mn5Co6As", "space_group": "Immm", "property": "orbital make-up of the electronic states", "method": {"name": "r²SCAN, with Löwdin's projections of the states", "program": "our DFT code", "known_error": "In our tests on 61 crystals, our DFT code and VASP agreed within 0.05 eV on a centre and 1 point on a share nine times in ten, but another choice of orbitals often changes a share by 10 to 60% of itself, and typically moves a centre by 0.1 eV, or by 0.3 for an early metal's d and 0.7 for a metal's p."}, "notes": ["Our DFT code projects the states on free atoms' orbitals, made orthogonal by Löwdin's method, and our own script averages over energy, so counts and shares are approximate.", "A shell's centre is the mean energy of the middle 80% of its filled states, over all its element's atoms, and its marks are the means around their 10% and 90% points. Its count includes its share of the bonds, so a formally empty shell has one too.", "Energies are from the Fermi level, and states are counted down to −12 eV, or −17 for As 4s and As 4p. A shell may have gaps between its marks, so its centre is a mean and needn't be a level. Weight in a distant band can pull a mark far out, and the centre too.", "Densities of states are of both spins, and are converged to about 5%, except beside narrow peaks and in dips. Those at the Fermi level are averaged over about 0.1 eV, so beside a steep edge they take in its tail.", "The rest of the states lies in shells that aren't named, such as most elements' outer s, or in no orbital, as between the atoms. Most metals' empty p shells aren't projected on, so their neighbours' counts and shares take in part of that weight.", "The remaining notes are on the crystal's structure and ground state.", "r²SCAN puts the magnetic metals Cr, Fe and Co too low in energy beside many of their compounds, so one that has been made can seem unstable, most of all where that element is among its competing phases.", "r²SCAN can give a metal moments that are too large, or that the real one lacks, and can choose the wrong order.", "r²SCAN's large moments on Mn made several metals' volumes over 5% too large in our tests."], "values": {"filled_shells": {"Mn 3d": {"electrons_per_atom": 5.7, "centre_eV": -2.19, "lower_mark_eV": -4.2, "upper_mark_eV": -0.7}, "Co 3d": {"electrons_per_atom": 7.9, "centre_eV": -1.89, "lower_mark_eV": -3.9, "upper_mark_eV": -0.7}, "As 4s": {"electrons_per_atom": 1.6, "centre_eV": -12.58, "lower_mark_eV": -13.3, "upper_mark_eV": -6.1}, "As 4p": {"electrons_per_atom": 3.8, "centre_eV": -5.4, "lower_mark_eV": -7.2, "upper_mark_eV": -1.9}}, "states_at_the_fermi_level_per_eV_per_atom": 0.57, "mean_states_per_eV_per_atom_in_ranges_from_the_fermi_level": {"−1.5 to 0 eV": 1.95, "−0.3 to 0 eV": 0.58, "0 to 0.3 eV": 0.44, "0 to 1.5 eV": 0.28}, "shares_at_the_fermi_level_percent": {"Co 3d": 48, "Mn 3d": 43, "As 4p": 2, "As 4s": 1, "the rest": 6}, "states_at_the_fermi_level_per_eV_per_atom_of_its_element": {"Mn 3d": 0.59, "Co 3d": 0.55, "As 4s": 0.04, "As 4p": 0.12}}, "structure": {"cell": {"a": 4.023, "b": 5.7, "c": 12.108}, "sites": [["Mn", "2a", 0, 0, 0], ["Mn", "4i", 0, 0, 0.3302], ["Mn", "4j", 0.5, 0, 0.1664], ["Co", "4h", 0, 0.2471, 0.5], ["Co", "8l", 0, 0.2516, 0.1658], ["As", "2d", 0.5, 0, 0.5]], "relaxed_in": "r²SCAN", "starting_structure": "a guess, made by putting other elements into another crystal's structure, and relaxing or resizing it with learned potentials"}, "ground_state": {"method": "r²SCAN", "program": "our DFT code", "energy_above_hull_meV_per_atom": 41, "magnetic_order": "ferromagnetic"}, "notes_on_the_results": {"notes": ["Within 1.5 eV of the Fermi level the density of states, per eV and atom and averaged over about 0.1 eV, is highest (3.30) at −1.10 eV. It stays above half of that from −1.78 to −0.78 eV, which reaches beyond those 1.5 eV. Within 1.5 eV of the Fermi level it is lowest (0.19) at +0.90 eV."]}, "run_times": {"this_property": ["Our DFT code, r²SCAN single point with density of states (12 atoms, 9×9×9 k-mesh, 17×17×17 k-mesh for the density of states, spin-polarised): 2.3 min on 16 vCPUs (AMD EPYC)."]}}